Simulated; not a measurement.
{"formula": "Sr3Co2NbO9", "space_group": "C2", "property": "dielectric response", "method": {"name": "r²SCAN+U (U = 2.3 eV on Co) finite displacements for the vibrations and the Born charges, by forces and Berry phases, and HSE06 perturbation theory for the electronic permittivity, at 0 K, in its magnetic order", "program": "dft", "known_error": "In our tests of this method on magnetic insulators in which HSE06 gave a value, most of them with a U, the electronic permittivity was typically 5% from the measured one (12 crystals, whose mean errors reached 10%), and the static one typically 7% (15, many measured at room temperature, whose mean errors reached 21%)."}, "notes": ["Perturbation theory here doesn't take r²SCAN with spin, so the electronic permittivity is HSE06's, on the same structure.", "The indices and the reflectance, at normal incidence, hold well below the gap and above the vibrations, and the polarisability is by Clausius and Mossotti's relation. A single permittivity is a mean over directions, and the single index and the reflectance follow from the mean electronic permittivity. The principal indices are listed lowest first, and the birefringence is their spread.", "Tensors have x along a and y in the plane of a and b, and a Born tensor is that of the atom at its site's listed position, with a row for each direction of the field. An element's sites are numbered in the structure's order.", "The listed frequencies are harmonic, at Γ and transverse, with each degenerate set given once. Stability away from Γ wasn't calculated.", "The static permittivity is for a cell that keeps its shape, so it leaves out any part from a piezoelectric strain.", "The remaining notes are on the crystal's structure and ground state.", "In our tests on oxides, the gap in r²SCAN with a U missed measured ones by 0.5 eV on average, and was about as often too wide as too narrow.", "r²SCAN+U can choose the wrong magnetic order, or give one to a crystal that really has none.", "With a U, an order of the d orbitals can distort a crystal far more than it really does."], "caution": "Some of these results are doubtful; see the notes after them.", "structure": {"cell": {"a": 9.607, "b": 5.559, "c": 6.803, "beta": 90.53}, "sites": [["Sr", "2a", 0, 0, 0], ["Sr", "4c", 0.1655, 0.5006, 0.3239], ["Co", "4c", 0.1667, 0.5024, 0.8389], ["Nb", "2b", 0, 0.0051, 0.5], ["O", "2a", 0, 0.4845, 0], ["O", "4c", 0.0824, 0.7708, 0.6727], ["O", "4c", 0.0851, 0.273, 0.6656], ["O", "4c", 0.1669, 0.0114, 0.3352], ["O", "4c", 0.25, 0.2051, 0.9941]], "relaxed_in": "r²SCAN+U (U = 2.3 eV on Co)", "starting_structure": "a calculated one from the Alexandria database"}, "values": {"static_permittivity": 61.1, "electronic_permittivity": 8.26, "ionic_permittivity": 52.8, "refractive_index": 2.87, "principal_refractive_indices": [2.419, 2.49, 3.568], "birefringence": 1.149, "reflectance_below_the_gap": 0.234, "electronic_polarisability_Å3_per_formula_unit": 30.7, "static_permittivity_tensor": [[82.0, 0, -23.7], [0, 42.2, 0], [-23.7, 0, 59.1]], "electronic_permittivity_tensor": [[10.9, 0, -2.93], [0, 5.85, 0], [-2.93, 0, 8.03]], "born_charges_e": [{"site": "Sr1", "mean": 2.53, "tensor": [[2.81, 0, 0.29], [0, 2.44, 0], [-0.05, 0, 2.35]]}, {"site": "Sr2", "mean": 2.54, "tensor": [[2.43, -0.33, -0.06], [-0.09, 2.52, 0.41], [0.03, -0.12, 2.68]]}, {"site": "Co", "mean": 4.14, "tensor": [[3.98, -0.92, 1.77], [0.26, 4.82, 0.09], [0.55, 1.01, 3.61]]}, {"site": "Nb", "mean": 9.34, "tensor": [[9.57, 0, -3.17], [0, 7.66, 0], [-0.74, 0, 10.79]]}, {"site": "O1", "mean": 0.75, "tensor": [[2.97, 0, -2.85], [0, -1.33, 0], [-2.87, 0, 0.61]]}, {"site": "O2", "mean": -2.88, "tensor": [[-2.31, 0.86, -0.56], [0.91, -3.28, 1.47], [-0.73, 1.2, -3.05]]}, {"site": "O3", "mean": -3.28, "tensor": [[-1.54, 0.85, 0.51], [-0.9, -3.65, -1.34], [-1.83, -3.1, -4.63]]}, {"site": "O4", "mean": -4.32, "tensor": [[-6.83, -0.1, 3.84], [0.21, -1.73, -0.3], [3.52, -0.09, -4.39]]}, {"site": "O5", "mean": -2.52, "tensor": [[-3.41, 2.99, -2.64], [0.76, -3.05, 0.95], [0.29, -0.71, -1.09]]}], "infrared_active_frequencies_cm-1": [87, 92, 97, 106, 111, 114, 120, 122, 125, 129, 131, 135, 141, 155, 156, 199, 208, 243, 255, 259, 265, 270, 281, 282, 289, 306, 307, 343, 359, 367, 396, 405, 416, 434, 509, 513, 568, 602, 610, 614, 663, 828], "permittivity_that_each_adds": [1.1, 0.33, 4.92, 2.43, 1.3, 0.14, 0.01, 0.7, 3.29, 3.8, 1.37, 0.34, 3.18, 0.36, 0.61, 4.91, 3.32, 0.86, 3.74, 0.72, 0.06, 5.8, 0.18, 1.27, 0.01, 0.0, 1.59, 3.08, 0.03, 0.3, 0.0, 0.12, 0.03, 0.0, 0.43, 0.12, 0.84, 0.05, 0.53, 0.62, 0.32, 0.0], "other_optical_frequencies_cm-1": [], "highest_polar_longitudinal_frequency_cm-1": 831}, "ground_state": {"method": "r²SCAN+U", "program": "dft", "energy_above_hull_meV_per_atom": 36, "magnetic_order": "antiferromagnetic"}, "notes_on_the_results": {"notes": ["Of the 52.8 that the ions add to the mean permittivity, 5.80 comes from the vibration at 270 cm⁻¹ (kinetic energy 61% O, 22% Nb and 14% Co), 4.92 from that at 97 cm⁻¹ (89% O) and 4.91 from that at 199 cm⁻¹ (52% Co and 44% O). The lowest vibration that adds 0.1 or more is at 87 cm⁻¹ (57% O and 35% Sr), and adds 1.10. The polar vibrations' mean frequency, weighted by what each adds and taken over inverse squares, is 153 cm⁻¹.", "The lowest optical vibration's kinetic energy is 57% O and 35% Sr, and the highest one's 98% O.", "Where the gap without exact exchange is narrow or closed, as it is here, HSE06's electronic permittivity can be far off.", "Whether it has a gap depends on its magnetic state, since it is a metal in at least one other that was tried.", "A comparison in PBEsol, with a U of 3.32 eV on Co, on the crystal relaxed again, gave no result. In PBEsol+U the least direct gap is only 0.28 eV, under our limit of 0.3 eV, below which the response to a field may not be converged. That relaxation, and any run in PBEsol with phonons or Berry phases, count in this record's times, but not in its values.", "The remaining notes are on the crystal's structure and ground state.", "The crystal's relaxation began in space group P-3m1 with 15 atoms in the primitive cell, and didn't keep that symmetry."]}, "run_times": {"this_property": ["r²SCAN+U finite-difference Γ-point phonons with their ground state (30 atoms, 120 k-points, spin-polarised): 96 min on 16 vCPUs (Intel Xeon).", "r²SCAN+U single point with Berry-phase polarisation, 46 runs (30 atoms, 168 k-points, spin-polarised): 57 s to 4.7 min each on 16 vCPUs, summing to 1.8 h.", "HSE06 single point (30 atoms, 24 k-points, spin-polarised): 16 min on 16 vCPUs (Intel Xeon).", "HSE06 DFPT permittivity and Born charges with their ground state (30 atoms, 24 k-points, further k-points of its own for the field's response, spin-polarised): 85 min on 32 vCPUs (Intel Xeon).", "PBEsol+U single point, 2 runs (30 atoms, 24 k-points, spin-polarised): 43 to 50 s each on 4 vCPUs (Intel Xeon).", "PBEsol+U single point, 2 runs (30 atoms, spin-polarised): 45 s (128 k-points) and 49 s (120 k-points) on 16 vCPUs (Intel Xeon).", "PBEsol+U search for the lowest filling of the orbitals (30 atoms, 8 k-points, spin-polarised, light settings): 2.4 min on 4 vCPUs (Intel Xeon).", "PBEsol+U relaxation (30 atoms, 60 k-points, spin-polarised, 7 steps): 67 s on 16 vCPUs (Intel Xeon).", "PBEsol+U single point with band energies, 2 runs (30 atoms, 120 k-points, spin-polarised): 41 s (bands at 5 k-points) and 2.7 min (bands at 122 k-points) on 16 vCPUs (Intel Xeon).", "Together these used 107 vCPU-hours."]}}